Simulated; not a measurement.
{"step": "C2H6* → C2H5* + H*", "face": "CoSi₂(111)", "about": "Part of a network of reactions for the thermal atomic layer deposition of CoSi2 on itself. The slab was cut from the crystal at rev-vdW-DF2's lattice (a = 5.349 Å), and is 10.7 Å thick, with its lowest 50% of atoms held and Si outermost. In rev-vdW-DF2 it had the lowest surface energy of 18 endings of 9 low-index faces that aren't polar, each in its smallest cell, at chemical potentials midway between those of the film's equilibria with its two neighbouring solids. In rev-vdW-DF2's tests of this slab with Cl, CO and an adatom, a finer k-mesh than the energies' moved an energy of adsorption by up to 0.02 eV (1.6%), a wider cell (where the site was the same) by 0.01 eV (1.2%), and more held layers by 0.09 eV (7.5%), where the percentages are of those energies' mean size.", "method": "Plane-wave PAW DFT in our DFT code. rev-vdW-DF2 made the structures and vibrations, from starts that learned potentials proposed, and r²SCAN+rVV10, optB88-vdW and RPBE are single points on those structures. optB88-vdW is close kin to rev-vdW-DF2, so their agreement shows little, and RPBE has no dispersion, so it binds large fragments too weakly. A star marks what is adsorbed. Each fragment is alone in its cell on a clean face, where a film that grows is crowded and rough. Energies are electronic, with no zero-point energy unless they say so. The slab is Co36Si72, with its lowest 54 atoms held, in a cell of 1.12 nm² by 27.5 Å, with a dipole correction. Its k-mesh is 2×2 shifted for structures and 3×3 shifted for energies, which are extrapolated from a Gaussian smearing of 0.2 eV. Each energy had a search for lower electronic states. rev-vdW-DF2's also tested for a magnet, and the other methods have spin only where it found one. Wavenumbers are with the slab held still, so by the reduced mass the stretch of a bond to one of its atoms is too low, by up to about half where that atom is much the lighter. Reactants and products are each at their lowest found, and apart, from runs that aren't among those timed here. Free molecules and solids were relaxed in rev-vdW-DF2 too, in cells and meshes of their own, and each method has one cutoff for them and the slab. Atoms count as bonded within 1.22 times the sum of their covalent radii plus 0.1 Å, and hollows of different stacking aren't told apart.", "search": "The learned potential PET-MAD began 18 scans and 40 guesses with the bonds half made, and refined the lowest, which it also tried at 24 other places. Another learned potential climbed from 32 copies of the lowest tops. DFT tried 3 of the lowest paths, and a lower one may exist. Moves between sites and conformers are taken to be faster than the step. One calculator jumped between all these structures, which is the likely cause of any warning on its trajectory's energy.", "known_errors": ["Against 15 barriers of small molecules on Ru, Rh, Ir and NiAl, derived from measurements (three are those of functionals that match molecular beams, one of them RPBE), the mean absolute error was 0.41 eV (46% of the mean size) in rev-vdW-DF2, 0.50 (55%) in r²SCAN+rVV10, 0.35 (39%) in optB88-vdW and 0.16 (18%) in RPBE. On average rev-vdW-DF2 put the 7 from the gas 0.56 eV (77%) too low, the 5 splittings on the surface 0.29 eV (31%) too low and the 3 recombinations 0.28 eV (22%) too high. In rev-vdW-DF2, 29 differences between them of over 0.2 eV (0.87 on average) were 58% off, and 86% had the right sign. So rev-vdW-DF2 missed our pass mark (0.2 eV and 25%, with differences under 50% off and 85% right in sign). RPBE met it. Trends between faces are barely tested. No measured case had a halogen, a precursor or a large ligand, or was on Mo or a silicide.", "A random 162 steps were searched again on PET-MAD alone, about three times as hard and from another seed. In rev-vdW-DF2 its top was over 0.1 eV lower (about 14% of a typical barrier) in 24, and that much higher in 11. Only 10 of the lower ones were converged saddles that lead to the products, and those were at most 0.5 eV lower.", "As a test of the program alone, VASP made r²SCAN+rVV10 single points on the same structures for 1099 steps of smaller fragments without spin. Its barriers differed from our DFT code's by a mean 0.004 eV (0.6% of their mean size), and by at most 0.03."], "outcome": "The top is a saddle that was converged on DFT's forces, with a negative curvature along its mode. DFT relaxations from its two sides gave the structures before and after it. Those could stop at 0.05 eV/Å, so either may be a shelf and no true minimum.", "top_above_the_reactants_eV": {"rev-vdW-DF2": 1.2, "r²SCAN+rVV10": 1.07, "optB88-vdW": 1.32, "RPBE": 1.49, "range": "0.42 eV, 33% of their mean size (0.25 eV without RPBE)"}, "top_above_the_free_molecule_eV": {"rev-vdW-DF2": 1.0, "r²SCAN+rVV10": 0.87, "optB88-vdW": 1.06, "RPBE": 1.59, "range": "0.72 eV, 64% of their mean size (0.19 eV without RPBE)", "signs": "agree"}, "reaction_energy_eV": {"rev-vdW-DF2": -0.14, "r²SCAN+rVV10": -0.37, "optB88-vdW": -0.07, "RPBE": 0.18, "range": "0.55 eV, 289% of their mean size (0.30 eV without RPBE)", "signs": "differ, but only by RPBE's"}, "rates": {"about": "By transition-state theory, at kT/h over the highest in free energy of the top and the two sides, with no tunnelling, diffusion or count of equivalent paths. Where two fragments meet, a constant is per site, and is to be multiplied by both coverages. The adsorbate's atoms vibrate harmonically on a rigid slab, with imaginary modes and those under 50 cm⁻¹ raised to that, which understates the entropy of what is loosely bound.", "°C": [200, 300, 400], "forward": {"rev-vdW-DF2_zero_point_change_to_the_top_eV": -0.15, "rev-vdW-DF2_prefactor_over_the_top_at_300_°C_per_s": "1.2e+11", "log10_rate_constant_per_s": {"rev-vdW-DF2": [-0.2, 1.8, 3.2], "r²SCAN+rVV10": [1.2, 2.9, 4.1], "optB88-vdW": [-1.4, 0.8, 2.3], "RPBE": [-3.2, -0.7, 1.1], "range": [4.4, 3.6, 3.0], "range_without_RPBE": [2.6, 2.1, 1.8]}}, "backward": {"rev-vdW-DF2_zero_point_change_to_the_top_eV": -0.04, "rev-vdW-DF2_prefactor_over_the_top_at_300_°C_per_s": "1.2e+13", "log10_rate_constant_per_s": {"rev-vdW-DF2": [-0.8, 1.7, 3.4], "r²SCAN+rVV10": [-1.9, 0.8, 2.7], "optB88-vdW": [-1.3, 1.3, 3.1], "RPBE": [-0.4, 2.0, 3.7], "range": [1.5, 1.2, 1.0], "range_without_RPBE": [1.1, 0.9, 0.7]}}, "from_the_gas": {"about": "Of an ideal gas that is trapped at every collision, and then either leaves or takes this step, on 15 sites a nm².", "collisions_per_site_and_s_at_10_Pa": [15000.0, 13000.0, 12000.0], "log10_chance_per_collision": {"rev-vdW-DF2": [-12.2, -10.4, -9.1], "r²SCAN+rVV10": [-10.8, -9.3, -8.2], "optB88-vdW": [-12.9, -11.0, -9.6], "RPBE": [-18.5, -15.6, -13.5], "range": [7.7, 6.3, 5.3], "range_without_RPBE": [2.1, 1.7, 1.4]}}}, "in_rev-vdW-DF2": {"apart": {"C2H6*": "no bond to the slab", "C2H5*": "C to 1 Si", "H*": "H to 1 Co and 1 Si"}, "along_the_path": {"before": {"eV_against_the_top_on_the_structures_mesh": -1.21, "parting_C1–H3_Å": 1.1, "bonded": "no bond to the slab"}, "top": {"eV_against_the_top_on_the_structures_mesh": 0.0, "parting_C1–H3_Å": 1.46, "bonded": "C to 1 Si; H to 1 Si"}, "after": {"eV_against_the_top_on_the_structures_mesh": -1.26, "parting_C1–H3_Å": 2.58, "bonded": "C to 1 Si; H to 1 Co"}}, "at_the_top": {"bonds_to_the_slab_Å": {"C1–Si(s)": [2.25], "H3–Si(s)": [1.68]}, "own_bonds_Å": {"C1–H2": 1.1, "C1–H4": 1.1, "C1–C5": 1.51, "C5–H6": 1.1, "C5–H7": 1.1, "C5–H8": 1.1}, "bader_charge_e": -0.28, "bader_charges_e": {"C1": -0.28, "H2": 0.04, "H3": -0.16, "H4": 0.06, "C5": 0.03, "H6": 0.02, "H7": 0.01, "H8": 0.01}, "work_function_eV": {"clean": 5.15, "with_it": 4.56}, "largest_move_of_a_slab_atom_Å": 0.04, "wavenumbers_cm-1": "1222i 50 86 126 180 233 324 647 728 915 959 1029 1115 1194 1358 1375 1428 1434 1540 2928 2951 2989 2998 3008", "structure_Å": "C1 0.00 0.00 2.17; H2 -0.84 -0.66 2.46; H3 -0.73 0.44 0.99; H4 0.94 -0.57 2.30; C5 0.05 1.33 2.89; H6 0.17 1.18 3.97; H7 0.90 1.94 2.54; H8 -0.87 1.91 2.73; Si(s) 0.47 -0.17 -0.02"}}, "notes": ["In RPBE the reactant lies above the free molecule at this structure, so that method's rates here mean little.", "No barrier was sought between the gas and its adsorbed state."], "run_times": ["a search for a fragment's poses with the learned potential PET-MAD (116 atoms): 254 s on 16 vCPUs (AMD EPYC).", "a search for a step's saddles with the learned potential PET-MAD (116 atoms): 1,804 s on 16 vCPUs (AMD EPYC).", "rev-vdW-DF2 search for a saddle and its ends in our DFT code, with the learned potential PET-MAD choosing the steps, 2 runs (116 atoms): 787 to 939 s each on 16 vCPUs (AMD EPYC, Intel Xeon).", "rev-vdW-DF2 relaxation of a slab in our DFT code (108 atoms): 32 s on 16 vCPUs (AMD EPYC).", "rev-vdW-DF2 single point on a slab in our DFT code, with a search for lower electronic states, 3 runs (108 to 116 atoms): 19 to 445 s each on 16 vCPUs (AMD EPYC, Intel Xeon).", "r²SCAN+rVV10 single point on a slab in our DFT code, with a search for lower electronic states, 2 runs (108 to 116 atoms): 115 to 216 s each on 16 vCPUs (AMD EPYC).", "optB88-vdW single point on a slab in our DFT code, with a search for lower electronic states, 2 runs (108 to 116 atoms): 45 to 71 s each on 16 vCPUs (AMD EPYC).", "RPBE single point on a slab in our DFT code, with a search for lower electronic states, 2 runs (108 to 116 atoms): 34 to 54 s each on 16 vCPUs (AMD EPYC).", "searches for saddles and their ends with a learned potential, and not DFT (116 atoms): 26 s on one shared H100.", "rev-vdW-DF2 force constants of an adsorbate by finite differences in our DFT code, 2 runs (116 atoms): 494 to 526 s each on 16 vCPUs (AMD EPYC)."]}